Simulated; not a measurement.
{"formula": "YIr3Ga2", "space_group": "P6/mmm", "property": "electron–phonon coupling and superconductivity", "method": {"name": "An attempt at harmonic phonons and their coupling to the electrons by linear response in PBEsol, with spin–orbit coupling", "program": "dft", "known_error": "In our tests on 11 heavy superconductors it gave 0.4 to 3.4 times the measured transition temperatures, and typically 0.8 times."}, "notes": ["The second relaxation has no spin–orbit coupling.", "It's in PBEsol since we don't run r²SCAN's linear response with spin–orbit coupling."], "structure": {"cell": {"a": 5.535, "c": 3.852}, "sites": [["Y", "1a", 0, 0, 0], ["Ir", "3g", 0.5, 0, 0.5], ["Ga", "2c", "1/3", "2/3", 0]], "relaxed_in": "r²SCAN", "starting_structure": "a calculated one from the Alexandria database"}, "values": {"electron_phonon_coupling_lambda": null, "superconducting_temperature_K": null}, "ground_state": {"method": "r²SCAN", "program": "dft", "energy_above_hull_meV_per_atom": 17, "magnetic_order": "none"}, "notes_on_the_results": {"notes": ["No value is given. In PBEsol it has an imaginary harmonic phonon, of 4.1i meV at Γ. The crystal may distort, or be held by its atoms' own motion, or the functional may be wrong. A mode this small can also come from too few k-points. In that phonon, Y has 92% of the atoms' mean square displacement. That displacement is 100% along c. Of the mean square motion between Y and its nearest neighbours (Ir and Ga), 22% is along the bonds and the rest across them. For the linear response, the crystal was first relaxed again in PBEsol, where its volume is 1.3% smaller."]}, "run_times": {"this_property": ["PBEsol single point, 2 runs (6 atoms): 3 s (96 k-points) and 8 s (1,053 k-points) on 4 vCPUs (Intel Xeon).", "PBEsol relaxation, 2 runs (6 atoms): 9 s (490 k-points, 5 steps) and 17 s (1,053 k-points, 4 steps) on 4 vCPUs (Intel Xeon).", "PBEsol+SOC DFPT electron–phonon coupling with its ground state, Boltzmann resistivity and Eliashberg equations, stopped early after an imaginary phonon (6 atoms, 9×9×9 k-mesh, 3×3×3 q-mesh): 6.1 min on 60 vCPUs (Intel Xeon).", "Together these used 6.2 vCPU-hours."]}}